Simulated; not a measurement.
{"formula": "ZrCo2SiB", "space_group": "I4mm", "property": "Bader charges", "method": {"name": "r²SCAN, with Bader's analysis of the density", "program": "our DFT code", "known_error": "In our tests on over 100 crystals, our DFT code's and VASP's mean charges of an element differed by 0.01 e in the median, and by about 0.3 e at most, in perchlorates, where our DFT code's match a calculation with all the electrons."}, "notes": ["A Bader charge is not an oxidation state: in a salt it's usually smaller, and in an alloy it also counts how the atoms share the space.", "Our own script averages the atoms' charges, and gives any maximum of the density on a bond between two like atoms of a non-metal or metalloid to those atoms.", "Electrons between the atoms, as in an electride, count as an atom's unless the density has a maximum there.", "The remaining notes are on the crystal's structure and ground state.", "r²SCAN puts the magnetic metals Cr, Fe and Co too low in energy beside many of their compounds, so one that has been made can seem unstable, most of all where that element is among its competing phases."], "values": {"mean_charges_e": {"Zr": 1.75, "Co": -0.47, "Si": -0.04, "B": -0.76}, "mean_basin_volumes_Å3": {"Zr": 12.5, "Co": 11.7, "Si": 12.7, "B": 9.8}}, "structure": {"cell": {"a": 3.603, "c": 9.01}, "sites": [["Zr", "2a", 0, 0, 0], ["Co", "4b", 0, 0.5, 0.2314], ["Si", "2a", 0, 0, 0.3759], ["B", "2a", 0, 0, 0.6174]], "relaxed_in": "r²SCAN", "starting_structure": "a calculated one from the Open Quantum Materials Database"}, "ground_state": {"method": "r²SCAN", "program": "our DFT code", "energy_above_hull_meV_per_atom": 47, "magnetic_order": "none"}, "run_times": {"this_property": ["Our DFT code, r²SCAN single point with Bader charges (5 atoms, 1,600 k-points): 22 s on 4 vCPUs (AMD EPYC)."]}}